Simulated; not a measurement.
{"formula": "LaNiZnSn2", "space_group": "P4/nmm", "property": "optical response and colour of a metal", "method": {"name": "r²SCAN", "program": "dft", "known_error": "In our tests on 21 metals, its reflectance near 633 nm missed the measured one by 4 percentage points in the median, but by 19 to 28 in copper, TiN and AuAl₂, and in an earlier test by 38 in VN."}, "notes": ["The spectrum is that of independent particles, without local fields or spin–orbit coupling. The free electrons' damping isn't calculated, but taken as 0.1 eV. The transitions between bands are smeared by 0.1 eV, and their lifetimes, which would smooth peaks and dips, are left out.", "A reflectance is a flat surface's at normal incidence, and the colour is that of its mirror reflection in daylight. They and ε are means over polarisations. The film is free-standing and has that mean ε, and the sunlight is AM1.5G. The sphere is far smaller than the wavelength, and a value for a range is a mean over photon energy.", "r²SCAN misplaces the f levels of La, so the transitions from or to them are unreliable.", "The lowest plasmon is taken as the first energy at which ε₁ rises through zero with an ε₂ under 2, or under 5 if that zero is sharp. The strongest peak of energy loss can lie far higher. Over 8 eV ε₁ often grazes zero, so the plasmon can be many eV wide, and another zero could have counted. Its energy hasn't been tested against measurement."], "structure": {"origin_choice": 2, "cell": {"a": 4.503, "c": 10.64}, "sites": [["La", "2c", 0.25, 0.25, 0.2581], ["Ni", "2c", 0.25, 0.25, 0.6169], ["Zn", "2a", 0.75, 0.25, 0], ["Sn", "2b", 0.75, 0.25, 0.5], ["Sn", "2c", 0.25, 0.25, 0.8519]], "relaxed_in": "r²SCAN", "starting_structure": "a guess, made by putting other elements into another crystal's structure, and relaxing or resizing it with learned potentials"}, "values": {"unscreened_plasma_energy_of_free_electrons_eV": 4.06, "least_unscreened_plasma_energy_over_polarisations_eV": 2.57, "polarisation_of_plasmon_and_onset": "across c", "lowest_plasmon_eV": 13.43, "interband_onset_eV": null, "reflectance_percent": {"450 nm": 51, "550 nm": 49, "633 nm": 53, "650 nm": 53}, "permittivity_at_633_nm": {"ε1": 0.9, "ε2": 20}, "interband_ε2": {"0.5 eV": 58, "0.75 eV": 29, "1 eV": 20, "1.25 eV": 22, "1.5 eV": 22, "2 eV": 19, "3 eV": 16, "5 eV": 7.9}, "colour_CIELAB": {"L*": 76, "a*": 3, "b*": -1, "C*": 3}, "sunlight_absorbed_by_an_opaque_piece_percent": 45, "daylight_through_a_10_nm_film_percent": 25, "width_of_hyperbolic_range_eV": 0.0, "absorption_of_a_small_sphere_in_water_um2_per_um3": {"400 to 700 nm": 14, "700 to 1350 nm": 6.1}, "mean_interband_ε2_from_800_to_2500_nm": 27}, "ground_state": {"method": "r²SCAN", "program": "dft", "energy_above_hull_meV_per_atom": 1, "magnetic_order": "none"}, "notes_on_the_results": {"notes": ["The free electrons' plasma energy is 4.06 eV (4.6 across c and 2.6 along c). The plasmon is given for light polarised across c, where the crystal conducts best. That polarisation's ε₁ first rises through zero at 1.17 eV, but with an ε₂ of 20 that is too damped to count as a plasmon. The lowest zero that is sharp, or has little loss, is the plasmon at 13.43 eV.", "For light polarised across c, the ε₂ of the transitions between bands is already over 1 at 0.3 eV, the lowest energy that is looked at, so no onset is given. A clear window, in which it stays under 1 just above the plasmon, is looked for only where the plasmon lies under 5 eV.", "At 633 nm, depending on the polarisation, it reflects 54% across c and 51% along c, a contrast of 3 points.", "The absorption of a small sphere of it in water has no strong, clear peak between 0.5 and 5 eV, but rises to 68 μm² per μm³ by 5 eV. The sphere's plasmon needs ε₁ near −3.5 and a small ε₂.", "From 0.96 eV to 1.16 eV, ε₁ is negative for one polarisation and positive for another, and that is the widest of several such stretches. But to count as hyperbolic it has to be larger in size than ε₂ in both, and no such range is 0.05 eV wide. Within that stretch it comes nearest at 1.08 eV, where ε is −2.8 + 19i across c and 3.7 + 27i along c."]}, "run_times": {"this_property": ["r²SCAN single point with independent-particle optics (10 atoms, 294 k-points, 96 empty bands, k·p interpolation between the k-points): 28 min on 4 vCPUs (AMD EPYC)."]}}